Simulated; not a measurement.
{"material": "amorphous Si₉₄Zr₆ oxynitride with 28% N", "nominal_atomic_percent": {"N": 17.83, "O": 45.86, "Si": 34.13, "Zr": 2.18}, "how_its_cells_were_made": "The learned potential PET-MAD-S 1.6 cooled 6 melts of about 101 atoms (starting temperature 3700 to 4300 K) at 82 to 95 K/ps, with its pressure corrected to DFT's, to 45% of their starting temperature, and then to 300 K in a few ps. VASP, in r²SCAN+rVV10 without spin, then relaxed each glass's atoms and volume at 0 K. Springs kept the hot anions from pairing. So fast a quench leaves more disorder than a real glass has, and the composition may really crystallise or unmix.", "cell": "Number 1 of 6. One cell's values scatter about the glass's.", "atoms_in_the_cell": {"N": 18, "O": 47, "Si": 35, "Zr": 2}, "structure": {"method": "A learned potential's quench, last relaxed in r²SCAN+rVV10 by our DFT code.", "cubic_cell_side_angstrom": 10.986, "positions_angstrom": {"N": [[0.09, 3.23, 3.93], [10.25, 0.68, 1.32], [8.44, 3.65, 0.05], [6.94, 5.59, 1.38], [0.17, 5.4, 10.75], [6.38, 4.81, 6.42], [5.54, 9.34, 4.32], [3.93, 0.3, 4.57], [4.48, 0.89, 7.47], [5.29, 9.65, 0.46], [10.21, 9.59, 3.13], [10.15, 10.1, 5.94], [4.9, 6.92, 10.77], [1.96, 10.23, 6.73], [8.63, 2.75, 5.76], [6.3, 0.45, 2.45], [8.89, 3.76, 2.88], [6.41, 0.87, 5.27]], "O": [[9.2, 7.12, 1.84], [4.48, 4.44, 0.69], [3.31, 1.87, 2.56], [3.09, 10.45, 9.23], [1.88, 7.25, 6.76], [2.85, 0.12, 0.68], [10.56, 3.13, 9.38], [0.29, 5.39, 2.49], [2.88, 8.57, 0.23], [1.24, 1.25, 9.81], [9.56, 0.73, 9.71], [7.34, 7.83, 0.0], [2.5, 6.11, 1.08], [3.64, 5.29, 6.61], [8.12, 3.65, 8.24], [4.01, 9.02, 7.15], [7.83, 10.63, 0.26], [10.86, 7.31, 9.03], [4.64, 3.48, 8.09], [9.5, 1.07, 3.99], [8.65, 5.55, 6.31], [6.32, 3.24, 2.26], [10.01, 9.33, 10.76], [2.8, 4.3, 3.52], [0.09, 9.76, 8.48], [8.7, 8.51, 8.63], [4.68, 2.92, 5.58], [1.31, 4.85, 5.59], [7.5, 10.38, 7.32], [10.92, 1.14, 7.5], [3.46, 9.54, 2.57], [2.9, 8.51, 4.79], [1.17, 0.43, 3.43], [10.17, 7.52, 4.27], [7.01, 8.25, 2.45], [6.39, 2.16, 9.46], [1.18, 5.14, 8.07], [10.91, 3.26, 1.1], [2.37, 6.67, 9.59], [6.08, 8.89, 9.0], [2.21, 2.26, 5.02], [6.88, 6.83, 4.59], [6.97, 7.65, 6.95], [0.62, 7.68, 1.66], [6.34, 4.78, 9.83], [3.83, 1.84, 9.97], [8.09, 9.24, 4.74]], "Si": [[0.87, 6.1, 9.34], [4.89, 2.05, 8.78], [5.84, 0.04, 3.94], [6.87, 8.36, 4.07], [3.63, 9.74, 0.99], [7.31, 8.9, 7.94], [0.88, 6.13, 1.2], [6.54, 10.55, 1.14], [2.53, 1.19, 3.83], [5.87, 8.32, 10.48], [0.31, 10.54, 7.09], [8.01, 4.06, 6.66], [2.69, 0.71, 10.19], [1.63, 3.72, 4.5], [3.44, 10.49, 7.67], [7.35, 3.51, 9.66], [10.81, 1.55, 9.1], [2.6, 8.64, 6.38], [10.35, 7.97, 2.64], [5.66, 5.42, 0.17], [10.59, 0.24, 2.84], [7.66, 3.99, 1.71], [2.04, 5.63, 6.78], [10.15, 8.73, 9.27], [3.89, 9.54, 4.1], [4.87, 1.3, 5.84], [7.65, 7.13, 1.44], [10.56, 3.95, 2.51], [9.43, 2.75, 4.25], [3.2, 7.02, 10.92], [4.82, 4.18, 6.65], [10.2, 3.88, 10.77], [9.49, 10.87, 0.14], [7.19, 6.3, 6.1], [9.77, 9.07, 4.69]], "Zr": [[4.32, 3.53, 2.42], [8.4, 0.52, 5.95]]}}, "density": {"method": "The volume that VASP's r²SCAN+rVV10 gave after the learned potential's quench.", "known_error": "It was 4% from the measured density (root mean square) in 45 oxide glasses and dense films.", "g_per_cm3": 2.72}, "thermal_conductivity": {"method": "Calculated by the harmonic theory of Allen and Feldman, in r²SCAN+rVV10 without spin, by our plane-wave PAW DFT code. That relaxed the cell's atoms again at its volume, to 0.003 eV/Å, and found its force constants by perturbation theory, at 500 eV and Γ. They were interpolated to 4×4×4 wavevectors, with the long-ranged forces of the Born charges. A mode's diffusivity sums its couplings to the others by the heat flux, and we gave that sum's delta function a Gaussian's standard deviation of 1.6 meV, which is four spacings of the lower half of the modes. The modes have Bose–Einstein statistics, and the structure is frozen at every temperature. Anharmonicity, the long free paths of sound waves, any electrons' heat and a film's interfaces are left out.", "known_error": "It usually reads low, and it failed its check on films. For about 55 bulk oxide glasses at room temperature, it gave a median 0.8 of the measured value, and 0.65 to 1.1 for eight in ten. About a quarter of those were measured as diffusivities, which we multiplied by our own heat capacities. For 19 oxide and nitride films the median was 0.8 too, but that range was 0.5 to 1.6, and it predicted the changes between one laboratory's films no better than assuming none. In–Zn and In–Ga–Zn oxides read 0.45 to 0.75, and no oxide of Hf or Zr could be checked. Other temperatures are nearly unchecked, and the cold values can be much lower still, as Si₃N₄'s was at 100 K.", "at_300_k_w_per_m_k": 1.0, "along_x_y_and_z_at_300_k_w_per_m_k": [1.01, 0.995, 1.01], "by_temperature_w_per_m_k": {"100 K": 0.45, "150 K": 0.659, "200 K": 0.81, "250 K": 0.921, "300 K": 1.0, "400 K": 1.12, "500 K": 1.19, "600 K": 1.24}}, "dielectric_response": {"method": "Perturbation theory in r²SCAN+rVV10 by our DFT code, on a shifted 2×2×2 mesh, with the ions' part from the harmonic modes at Γ. One soft mode can dominate that part in a cell.", "known_error": "These weren't themselves checked against measurements. In 356 oxide cells both constants were a median 2% above those of a method in VASP, whose static constant erred by about 25% against measured oxides. That one was 1.6 to 1.8 times too high for five of nine films with much La or Zr, and only 0.4 to 0.6 of the four highest measured constants, those of Nb₂O₅, SrTa₂O₆, LaLuO₃ and a bismuth borate.", "electronic_dielectric_constant": 2.82, "static_dielectric_constant": 5.74, "mean_born_charges_e": {"N": -2.1, "O": -1.78, "Si": 3.22, "Zr": 4.43}}, "run_times": ["r²SCAN+rVV10 relaxation, perturbation theory with a field and Allen–Feldman sums in our DFT code (102 atoms): 380 s on 16 vCPUs (AMD EPYC)."]}